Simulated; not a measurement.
{"formula": "BaAgAs", "space_group": "P6_3/mmc", "property": "point defect", "of": {"defect": "Ba on Ag's site"}, "method": {"name": "HSE06 supercell at one k-point, with the atoms held where r²SCAN+rVV10 left them after a search in PBEsol, and corrected for its size", "program": "VASP 6.6.1, with our DFT code for the band gap and the permittivities, and pydefect 0.10.1 for the correction"}, "notes": ["Only the nearest neighbours are listed, so longer bonds may be left out."], "caution": "Some of these results are doubtful; see the notes after them.", "structure": {"cell": {"a": 4.607, "c": 8.91}, "sites": [["Ba", "2a", 0, 0, 0], ["Ag", "2c", "1/3", "2/3", 0.25], ["As", "2d", "1/3", "2/3", 0.75]], "relaxed_in": "r²SCAN+rVV10", "starting_structure": "a measured one from the Crystallography Open Database"}, "values": {"host_band_gap_eV": 0.69, "stable_charges": [1, 0], "transition_levels": [{"charges": "+1/0", "above_valence_band_eV": null, "below_conduction_band_eV": null}]}, "ground_state": {"method": "r²SCAN+rVV10", "program": "our DFT code", "energy_above_hull_meV_per_atom": 0, "magnetic_order": "none"}, "notes_on_the_results": {"notes": ["Charges from +1 to −3 were calculated, in a supercell of 48 atoms whose images lie 12.0 Å apart. There, at one mean-value k-point, away from Γ, VASP relaxed 19 defect structures with PBEsol, and then, with r²SCAN+rVV10, the best at each charge that the defect held. A relaxation stops, often at its first step in the second functional, once it is predicted to gain under 4 meV more in the first or 8 meV in the second, and that gain is counted. One that runs out of steps may have up to 50 meV left. The size correction (after Kumagai and Oba) uses a static permittivity of 20 to 22 by axis, from our DFT code's perturbation theory with r²SCAN. That functional gives this crystal a direct gap of only 0.41 eV, so the permittivity is a rough one, from a coarse k-mesh that avoids the points of high symmetry.", "VASP then ran HSE06 on three of the defect's structures and on the perfect cell, with the atoms held. Those are the states that were stable in r²SCAN or might become so, and the hybrid hasn't tested any other charge. The valence-band top is the perfect cell's highest level, moved by r²SCAN's step from its k-point to the true top, and the gap of 0.7 eV is HSE06's by our DFT code.", "A carrier is widely spread in the hybrid. In so small a cell its exchange with itself and the size correction then make its level too deep, so that isn't settled.", "As the Fermi level rises through the gap, the defect's charge goes from +1 to 0. (+1/0) isn't settled, and came out 0.65 eV above the valence-band top and 0.04 eV below the conduction-band bottom. No negative state was found to be stable in the gap (though the crossing (0/−1) lies only 0.13 eV inside the conduction band).", "Counting from the valence-band top, the study from r²SCAN+rVV10's energies, in the same gap, has (+1/0) shallow, under 0.01 eV from the conduction-band bottom by a hydrogen-like model.", "At a charge of +1, it has 4 As at 3.00 to 3.33 Å and 3 Ba at 3.32 to 3.35 Å, where Ag had 3 As at 2.66 Å and 3 Ba at 3.47 Å, and lies 0.9 Å off the site. At a charge of 0, with one unpaired electron and 43% of the atoms' spin on three Ba and one Ag, it has 4 As at 3.03 to 3.33 Å and 3 Ba at 3.26 to 3.32 Å, where Ag had 3 As at 2.66 Å and 2 Ba at 3.47 Å, and lies 1.0 Å off the site.", "At a charge of 0 a carrier has a wide orbital, which in so small a cell gains up to 0.10 eV too much by exchange with itself, so it may be bound that much less.", "At a charge of −1 the extra electrons spread widely from each of the search's usual starting structures that settled in PBEsol, whose conduction band lies too low. So four distorted starting structures were relaxed again at a k-point where that band lies 0.17 eV higher. None gave a settled structure with those electrons localised in the gap. A DX centre isn't ruled out.", "The remaining notes are on the crystal's structure and ground state.", "In r²SCAN+rVV10, a gap as narrow as this crystal's is often half the real one, or less."], "on_the_method": {"known_error": "This sort of defect wasn't checked systematically, but donors' levels deeper than 0.1 eV were 0.3 eV from measured ones on average, and anion vacancies' 0.5 eV."}}, "run_times": {"this_property": ["Our DFT code, r²SCAN single point, 2 runs (6 atoms): 6 s (75 k-points) and 8 s (320 k-points) on 4 vCPUs (AMD EPYC).", "Our DFT code, r²SCAN single point with band energies, 2 runs (6 atoms, 196 k-points): 8 s (bands at 3 k-points) and 19 s (bands at 76 k-points) on 4 vCPUs (AMD EPYC).", "Our DFT code, HSE06 single point (6 atoms, 108 k-points): 23 s on 16 vCPUs (Intel Xeon).", "Our DFT code, r²SCAN single point with band energies (6 atoms, 196 k-points, bands at 4 k-points): 10 s on 4 vCPUs (Intel Xeon).", "Our DFT code, r²SCAN DFPT permittivity and Born charges with their ground state (6 atoms, 75 k-points): 5.0 min on 4 vCPUs (Intel Xeon).", "Our DFT code, r²SCAN DFPT Γ-point phonons with their ground state (6 atoms, 75 k-points): 16 min on 4 vCPUs (Intel Xeon).", "pydefect, finite-size charge corrections, 23 runs: 2 to 3 s each on 4 vCPUs, summing to 51 s.", "Its runs, timed or not, include those on the perfect crystal, and the semilocal search for the defect's structures."]}}